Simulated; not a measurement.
{"formula": "CaW2O2(PO4)2", "space_group": "Fddd", "property": "phonon spectrum", "method": {"name": "harmonic phonons by finite displacements in r²SCAN+U", "program": "Our DFT code for the forces and phonopy 4.13 for the interpolation, with our own scripts for the force constants and sums", "known_error": "In our tests of r²SCAN, 11 of 136 crystals with a measured structure had an imaginary mode, and in 7 crystals whose lowest mode was at 20i to 73i cm⁻¹, VASP's lay within 9 cm⁻¹ of it."}, "notes": ["The force constants are from frozen waves at 5 distinct wavevectors, on a superlattice that is at least 14 Å across.", "The LO–TO splitting is from Born charges and ε∞ found by perturbation theory in our DFT code with PBEsol+U, on the crystal as relaxed in PBEsol+U, with a U of 6.2 eV on W, so the longitudinal modes and the highest frequency are less sure than the rest.", "The zone's boundary is listed only where a wave doubles the cell.", "The dispersion's lines are in the reciprocal axes of the conventional cell, and run from Γ up to the wave that doubles the primitive cell. A point with * is interpolated, which is least sure for the lowest branches, and can make a real mode imaginary. At ζ = 0 the longitudinal modes have their shift for that direction.", "A negative frequency is an imaginary one.", "Wavevectors q are in the reciprocal axes of the conventional cell. After ≡ comes the shortest equivalent one.", "The values leave out spin–orbit coupling.", "The remaining notes are on the crystal's structure and ground state.", "The gap in r²SCAN+U may be too narrow, but a U on Mo or W can also open a gap in a crystal that is really a metal.", "The magnetic orders were compared without spin–orbit coupling, which is strong on W, and can change which is lowest.", "r²SCAN+U can choose the wrong magnetic order, or give one to a crystal that really has none."], "caution": "Some of these results are doubtful; see the notes after them.", "values": {"has_imaginary_modes": true, "most_imaginary_frequency_cm-1": -129, "most_imaginary_at": "Γ", "highest_frequency_cm-1": 1139, "optical_frequencies_at_gamma_cm-1": [-129, 35, 69, 76, 93, 97, 121, 125, 133, 136, 137, 138, 147, 150, 166, 168, 169, 187, 188, 201, 205, 207, 208, 212, 212, 222, 222, 239, 241, 250, 251, 252, 258, 259, 261, 272, 272, 279, 290, 319, 338, 348, 352, 359, 385, 401, 407, 410, 422, 449, 459, 476, 484, 488, 508, 510, 513, 527, 534, 544, 545, 588, 597, 602, 610, 614, 614, 616, 622, 655, 657, 958, 962, 963, 967, 970, 973, 975, 982, 1039, 1039, 1040, 1052, 1055, 1059, 1064, 1131], "frequencies_at_zone_boundary_cm-1": {"q = (0, 0, 1)": [-104, -104, 55, 55, 66, 66, 100, 100, 114, 114, 129, 129, 137, 137, 143, 143, 165, 165, 176, 176, 186, 186, 204, 204, 204, 204, 214, 214, 226, 226, 235, 235, 241, 241, 253, 253, 258, 258, 284, 284, 309, 309, 334, 334, 348, 348, 377, 377, 405, 405, 415, 415, 456, 456, 479, 479, 492, 492, 523, 523, 529, 529, 544, 544, 600, 600, 603, 603, 620, 620, 621, 621, 656, 656, 962, 962, 966, 966, 974, 974, 981, 981, 1036, 1036, 1058, 1058, 1059, 1059, 1134, 1134], "q = (1/2, 1/2, 1/2)": [-40, 62, 76, 85, 87, 93, 104, 109, 116, 128, 133, 140, 149, 151, 155, 155, 172, 172, 174, 181, 188, 194, 194, 202, 210, 216, 218, 222, 223, 229, 236, 246, 252, 257, 264, 265, 272, 272, 278, 282, 300, 304, 343, 344, 353, 366, 368, 393, 408, 416, 417, 423, 451, 454, 481, 488, 495, 505, 515, 540, 540, 541, 542, 592, 597, 601, 605, 612, 623, 625, 628, 656, 706, 706, 958, 960, 967, 968, 975, 989, 991, 998, 1030, 1040, 1041, 1045, 1058, 1072, 1082, 1139], "q = (1, 0, 0) ≡ (0, 1, 1)": [75, 75, 77, 77, 107, 107, 118, 118, 138, 138, 147, 147, 156, 156, 162, 162, 178, 178, 188, 188, 195, 195, 207, 207, 217, 217, 227, 227, 237, 237, 245, 245, 254, 254, 265, 265, 286, 286, 302, 302, 305, 305, 355, 355, 357, 357, 398, 398, 408, 408, 430, 430, 452, 452, 496, 496, 504, 504, 529, 529, 547, 547, 596, 596, 600, 600, 610, 610, 636, 636, 705, 705, 707, 707, 961, 961, 963, 963, 989, 989, 1008, 1008, 1040, 1040, 1041, 1041, 1055, 1055, 1088, 1088], "q = (0, 1, 0)": [80, 80, 88, 88, 96, 96, 114, 114, 136, 136, 152, 152, 153, 153, 167, 167, 170, 170, 184, 184, 196, 196, 206, 206, 216, 216, 229, 229, 235, 235, 243, 243, 246, 246, 279, 279, 282, 282, 302, 302, 305, 305, 357, 357, 371, 371, 392, 392, 411, 411, 427, 427, 457, 457, 493, 493, 502, 502, 528, 528, 548, 548, 593, 593, 595, 595, 614, 614, 634, 634, 705, 705, 707, 707, 963, 963, 964, 964, 987, 987, 1015, 1015, 1031, 1031, 1048, 1048, 1063, 1063, 1076, 1076]}, "dispersion_cm-1": {"(ζ, 0, 0)": {"ζ = 0": [-129, 0, 0, 0, 35, 70, 76, 93, 97, 121, 127, 133, 136, 137, 138, 147, 155, 166, 168, 169, 187, 188, 201, 205, 208, 208, 212, 214, 222, 222, 239, 241, 250, 251, 258, 258, 261, 267, 272, 272, 279, 290, 319, 338, 348, 352, 376, 385, 401, 407, 410, 422, 449, 459, 476, 484, 488, 508, 510, 513, 527, 539, 544, 545, 591, 597, 602, 610, 614, 614, 616, 622, 657, 705, 958, 962, 963, 967, 970, 973, 981, 982, 1039, 1039, 1052, 1055, 1059, 1064, 1091, 1131], "ζ = 1/2*": [58, 82, 91, 92, 96, 102, 104, 114, 120, 129, 135, 139, 140, 148, 160, 166, 172, 174, 179, 180, 190, 196, 200, 209, 210, 212, 215, 217, 222, 224, 240, 242, 248, 256, 260, 260, 272, 274, 274, 274, 296, 298, 344, 353, 357, 360, 366, 400, 407, 414, 416, 421, 446, 454, 490, 500, 502, 510, 527, 537, 540, 543, 579, 582, 597, 599, 602, 604, 610, 627, 630, 631, 689, 707, 956, 961, 967, 971, 973, 983, 988, 1003, 1033, 1034, 1040, 1044, 1062, 1076, 1112, 1116], "ζ = 1": [75, 75, 77, 77, 107, 107, 118, 118, 138, 138, 147, 147, 156, 156, 162, 162, 178, 178, 188, 188, 195, 195, 207, 207, 217, 217, 227, 227, 237, 237, 245, 245, 254, 254, 265, 265, 286, 286, 302, 302, 305, 305, 355, 355, 357, 357, 398, 398, 408, 408, 430, 430, 452, 452, 496, 496, 504, 504, 529, 529, 547, 547, 596, 596, 600, 600, 610, 610, 636, 636, 705, 705, 707, 707, 961, 961, 963, 963, 989, 989, 1008, 1008, 1040, 1040, 1041, 1041, 1055, 1055, 1088, 1088]}, "(0, ζ, 0)": {"ζ = 0": [-129, 0, 0, 0, 35, 69, 77, 95, 97, 121, 125, 133, 136, 137, 142, 147, 150, 166, 168, 169, 187, 194, 201, 205, 207, 208, 212, 222, 222, 235, 239, 241, 250, 251, 252, 259, 261, 272, 272, 277, 279, 293, 319, 348, 352, 353, 359, 385, 401, 407, 410, 422, 449, 459, 476, 484, 488, 508, 510, 513, 527, 534, 545, 546, 588, 597, 602, 610, 614, 615, 616, 622, 655, 723, 958, 962, 963, 967, 970, 973, 975, 1010, 1039, 1040, 1043, 1052, 1055, 1059, 1064, 1131], "ζ = 1/2*": [28, 62, 72, 91, 92, 95, 100, 107, 126, 129, 131, 145, 149, 155, 155, 159, 161, 169, 174, 177, 192, 194, 206, 206, 206, 209, 220, 223, 232, 234, 241, 242, 248, 249, 255, 257, 273, 283, 283, 285, 287, 306, 332, 360, 360, 362, 366, 395, 408, 413, 413, 431, 447, 460, 487, 502, 505, 508, 518, 532, 542, 547, 581, 585, 587, 595, 602, 603, 614, 615, 630, 631, 697, 732, 959, 961, 964, 968, 972, 985, 989, 1018, 1035, 1038, 1045, 1049, 1054, 1059, 1069, 1111], "ζ = 1": [80, 80, 88, 88, 96, 96, 114, 114, 136, 136, 152, 152, 153, 153, 167, 167, 170, 170, 184, 184, 196, 196, 206, 206, 216, 216, 229, 229, 235, 235, 243, 243, 246, 246, 279, 279, 282, 282, 302, 302, 305, 305, 357, 357, 371, 371, 392, 392, 411, 411, 427, 427, 457, 457, 493, 493, 502, 502, 528, 528, 548, 548, 593, 593, 595, 595, 614, 614, 634, 634, 705, 705, 707, 707, 963, 963, 964, 964, 987, 987, 1015, 1015, 1031, 1031, 1048, 1048, 1063, 1063, 1076, 1076]}, "(0, 0, ζ)": {"ζ = 0": [-129, 0, 0, 0, 35, 69, 76, 93, 97, 121, 125, 133, 136, 138, 147, 150, 164, 166, 168, 169, 188, 200, 201, 205, 207, 208, 212, 212, 222, 222, 241, 250, 251, 252, 257, 258, 259, 261, 272, 272, 290, 319, 334, 338, 348, 359, 359, 385, 401, 407, 412, 422, 449, 459, 476, 484, 497, 508, 510, 513, 527, 534, 544, 545, 588, 597, 610, 614, 614, 616, 622, 622, 655, 657, 962, 963, 967, 970, 973, 974, 975, 982, 1039, 1040, 1052, 1055, 1059, 1064, 1128, 1131], "ζ = 1/2*": [-121, -72, 40, 55, 59, 67, 73, 97, 110, 119, 122, 133, 135, 135, 138, 150, 168, 170, 170, 174, 187, 196, 197, 204, 207, 208, 215, 217, 219, 222, 235, 242, 244, 248, 254, 255, 258, 260, 278, 288, 288, 324, 326, 341, 344, 355, 364, 386, 404, 405, 411, 421, 451, 459, 476, 483, 493, 498, 514, 523, 527, 532, 544, 545, 592, 598, 608, 611, 614, 619, 621, 623, 656, 657, 961, 963, 964, 969, 973, 974, 978, 982, 1036, 1039, 1056, 1056, 1059, 1061, 1130, 1134], "ζ = 1": [-104, -104, 55, 55, 66, 66, 100, 100, 114, 114, 129, 129, 137, 137, 143, 143, 165, 165, 176, 176, 186, 186, 204, 204, 204, 204, 214, 214, 226, 226, 235, 235, 241, 241, 253, 253, 258, 258, 284, 284, 309, 309, 334, 334, 348, 348, 377, 377, 405, 405, 415, 415, 456, 456, 479, 479, 492, 492, 523, 523, 529, 529, 544, 544, 600, 600, 603, 603, 620, 620, 621, 621, 656, 656, 962, 962, 966, 966, 974, 974, 981, 981, 1036, 1036, 1058, 1058, 1059, 1059, 1134, 1134]}}, "density_of_states": {"bin_width_cm-1": 100, "percent_of_modes": [6, 18, 20, 8, 9, 10, 8, 1, 0, 8, 8, 1], "percent_imaginary": 0.5}, "mean_frequency_cm-1": null, "zero_point_energy_meV_per_atom": null, "vibrational_entropy_J_per_K_mol_atoms": null, "isochoric_heat_capacity_J_per_K_mol_atoms": null}, "structure": {"origin_choice": 2, "cell": {"a": 7.49, "b": 12.146, "c": 15.817}, "sites": [["Ca", "8a", 0.125, 0.125, 0.125], ["W", "16d", 0.5, 0.5, 0.5], ["P", "16g", 0.125, 0.125, 0.3289], ["O", "16g", 0.125, 0.125, 0.5403], ["O", "32h", 0.0358, 0.3617, 0.5197], ["O", "32h", 0.1012, 0.0222, 0.8643]], "relaxed_in": "r²SCAN+U (U = 3 eV on W)", "starting_structure": "a calculated one from the Alexandria database"}, "ground_state": {"method": "r²SCAN+U", "program": "our DFT code", "energy_above_hull_meV_per_atom": 34, "magnetic_order": "antiferromagnetic"}, "notes_on_the_results": {"notes": ["Those differ slightly, which adds to the error of any difference between the runs, and can by itself fail a check.", "There are imaginary modes at 3 of the 5 wavevectors that were calculated. The lowest calculated mode is 129i cm⁻¹ at Γ. It has 95% of its kinetic energy on O. O moves furthest. So the crystal would distort at 0 K, unless zero-point motion prevents it. Heat can make such a structure stable, which harmonic phonons can't show.", "The optical frequencies at Γ are without the shift of the longitudinal modes, which takes none above the highest.", "The sums over the modes don't count as values, since they need every mode to be real. With every imaginary mode, which is 0.5% of all, taken as a real one of the same size, the sums over the zone give a mean frequency of 450 cm⁻¹, a zero-point energy of 83.6 meV per atom, and at 298 K an entropy of 17.6 and a heat capacity of 17.1 J/(K·mol of atoms). The lowest gap in the spectrum runs from 432 to 444 cm⁻¹.", "The forces are those of its calculated antiferromagnetic order at 0 K.", "The remaining notes are on the crystal's structure and ground state.", "The lowest calculated mixture of competing phases rests on the fitted energy of W, with which that metal's compounds are usually off by 0.1 eV for each of its atoms, and seldom by over 0.3. Alloys and other metal-rich compounds of W are left out in r²SCAN+U, and one of them might lower the mixture."]}, "run_times": {"this_property": ["Our DFT code, r²SCAN+U single point, 114 runs (spin-polarised): from 75 s (30 atoms, 6×6×6 k-mesh) to 19 min (60 atoms, 108 k-points) on 16 vCPUs, summing to 14 h.", "Our DFT code, PBEsol+U single point, 2 runs (30 atoms, 32 k-points, spin-polarised): 35 to 45 s each on 4 vCPUs (Intel Xeon).", "Our DFT code, PBEsol+U single point (30 atoms, 108 k-points, spin-polarised): 34 s on 16 vCPUs (Intel Xeon).", "Our DFT code, PBEsol+U search for the lowest filling of the orbitals (30 atoms, 2×2×2 k-mesh, spin-polarised, light settings): 6.5 min on 4 vCPUs (Intel Xeon).", "Our DFT code, PBEsol+U relaxation (30 atoms, 32 k-points, spin-polarised, 5 steps): 32 s on 16 vCPUs (Intel Xeon).", "Our DFT code, PBEsol+U single point with band energies, 5 runs (30 atoms, 108 k-points, spin-polarised): from 42 s (bands at 29 k-points) to 69 s (bands at 111 k-points) on 16 vCPUs (Intel Xeon), summing to 4.8 min.", "Our DFT code, PBEsol+U DFPT permittivity and Born charges with their ground state (30 atoms, 75 k-points, 192-point k-mesh for the field's response in a reduced basis, spin-polarised): 10 min on 32 vCPUs (Intel Xeon).", "Our DFT code, PBEsol+U DFPT permittivity and Born charges with their ground state (30 atoms, 240 k-points, further k-points of its own for the field's response, spin-polarised): 25 min on 16 vCPUs (Intel Xeon).", "phonopy, phonon spectrum and thermal properties from given force constants (30 atoms): 11 s on 4 vCPUs (AMD EPYC).", "phonopy, phonon density of states from given force constants (30 atoms): 6 s on 4 vCPUs (AMD EPYC).", "phonopy, phonon dispersion from given force constants (30 atoms): 2 s on 4 vCPUs (AMD EPYC).", "Together these used 235 vCPU-hours."]}}